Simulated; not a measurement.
{"formula": "IrPd2Al2", "space_group": "Cmmm", "property": "plasma frequency and Fermi velocity", "method": {"name": "r²SCAN", "program": "The DFT code and BoltzTraP2 26.3.1", "known_error": "In our tests on 28 metals, its plasma frequencies missed the measured ones by 13% in the median and were mostly too high, most of all in the magnets Fe and FeSn, at 1.7 and 2.6 times the measured."}, "notes": ["BoltzTraP2 interpolated the bands from 468 irreducible k-points. The sums over the Fermi surface are at 300 K, without spin–orbit coupling. The plasma frequency is Drude's, unscreened. All electrons are taken to have one mean free path λ, which isn't calculated. Correlations that make electrons heavier are left out."], "structure": {"cell": {"a": 2.935, "b": 16.785, "c": 2.932}, "sites": [["Ir", "2a", 0, 0, 0], ["Pd", "4i", 0, 0.18, 0], ["Al", "4j", 0, 0.4075, 0.5]], "relaxed_in": "r²SCAN", "starting_structure": "a calculated one from the Alexandria database"}, "values": {"plasma_frequency_eV": 5.41, "rms_fermi_velocity_1e5_m_per_s": 9.91, "resistivity_times_mean_free_path_1e-16_ohm_m2": 17.6, "lowest_plasma_frequency_eV": 5.12, "highest_plasma_frequency_eV": 5.69, "resistivity_times_mean_free_path_along_best_axis_1e-16_ohm_m2": 15.3, "resistivity_times_mean_free_path_along_worst_axis_1e-16_ohm_m2": 20.6}, "ground_state": {"method": "r²SCAN", "program": "dft", "energy_above_hull_meV_per_atom": 60, "magnetic_order": "none"}, "notes_on_the_results": {"notes": ["The plasma frequency is 5.69 eV along a, 5.39 along c and 5.12 along b, with a root mean square of 5.41. On their own k-mesh, these sums have 0.16 states per eV and atom at the Fermi level.", "The resistivity times λ is 15.3 × 10⁻¹⁶ Ω m² along a, 17.7 along c and 20.6 along b, with a harmonic mean of 17.6."]}, "run_times": {"this_property": ["r²SCAN single point with band energies, 3 runs (5 atoms, 630 k-points): from 16 s (bands at 320 k-points) to 20 s (bands at 468 k-points) on 4 vCPUs (Intel Xeon), summing to 53 s.", "BoltzTraP2, band interpolation and Boltzmann transport, 2 runs (5 atoms): 6 s (4 bands, 192 irreducible k-points) and 7 s (5 bands, 468 irreducible k-points) on 4 vCPUs (AMD EPYC).", "Together these used 4.4 vCPU-minutes."]}}